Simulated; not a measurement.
{"property": "core-level binding energies and their shifts (XPS)", "surface": "bare Mo(110)", "series": ["Core levels after adsorption of compounds of Hf on bare Mo(110), changing the ligands", "Core levels after adsorption of HfCp(NMe2)3 on the close-packed faces of bare metals, changing the metal", "Core levels after adsorption of HfCp(NMe2)3 on the metals, nitrides and oxides that meet in selective deposition, changing the surface"], "slab": "The slab was cut from the bulk crystal, with 4 atomic layers. The lowest 2 are held at the bulk's places. Here its cell has 64 Mo, Hf, 11 C, 23 H and 3 N in all, on 1.12 nm², which makes 0.89 of the added species per nm².", "definition": "A binding energy is the energy that takes one electron out of that atom's core shell, with the other electrons relaxed and the nuclei held, as in the main line of an X-ray photoelectron spectrum (XPS). It counts from the Fermi level. For a shift from a gas, the clean face's work function is added. A shift is this line less the other, so that a positive one is a higher binding energy. Its initial-state part is the change in the depth of the shell's Kohn–Sham level without a hole, and its final-state part is the rest, which is negative where the hole is better screened. Satellites, multiplets and vibrations are left out.", "method": "Plane-wave PAW DFT in VASP 6.6.1, in r²SCAN, RPBE and PBEsol, all on that one structure, with a cutoff of 450 eV, real-space projectors, Gaussian smearing of 0.15 eV, a Γ-centred 3×3 mesh, and the Coulomb kernel cut off across the vacuum. The PAW files are Mo_sv, Hf_sv_GW, C, H and N_GW. Each energy is the difference of two self-consistent total energies, with and without the hole (ΔSCF). The hole is spherical and has no spin, and the rest of the core is frozen. The runs have no spin. The electron goes to the Fermi level. Our own classical correction, for a charge and its mirror image with the calculated dipole, takes out the repulsion of the hole's periodic images. Charges are Bader's, from critic2, and count the hole's own. They're only a rough guide to a shift, since a hole makes its atom's basin swell, and the border between two atoms of one element moves easily. So a species' gain of Bader electrons overstates what the hole draws from the slab, most of all where its atom is bonded to the surface. A bond here is a distance within about 0.4 Å of the sum of two covalent radii.", "scale": "The calculation gives only differences, so each functional is made to match one measured line of each element, which no shift depends on: Hf 4f7/2 at 14.2 eV from the Fermi level in hafnium (as given by the X-Ray Data Booklet); N 1s at 405.52 eV in NH3 gas (as given by Jana and Herbert, 2023); C 1s at 290.84 eV in CH4 gas (as given by Wang and Chong, 2025); Mo 3d5/2 at 227.9 eV from the Fermi level in molybdenum (as given by the X-Ray Data Booklet).", "known_errors": "Our lab check was on faces of metals, clean and with atoms or small molecules. r²SCAN missed 19 measured shifts of the substrate's own top atoms by 0.07 eV on average, or 20% of their mean size (RPBE by 0.06 eV and PBEsol by 0.06 eV), and by 0.1 at most, and had the right sign in 15 of the 15 of 0.2 eV or more. It missed 34 binding energies by 0.20 eV on average, or 0.05% (RPBE by 0.26 eV and PBEsol by 0.27 eV), and by 0.7 at most. In a change of those from one species or surface to another it missed by 0.29 eV, or 23% of the changes' mean size. That met our own marks. It had no case like this one, with such a species on this sort of substrate, so these values' errors may be larger. A transition metal's own line in a compound is less sure: r²SCAN missed 6 measured shifts of Ti, Cr, Fe and Co between gases by 0.45 eV on average, or 18% (HSE06 by 0.30 eV). The scale of Hf is set in a metallic crystal, and carries over to other materials less well. On such scales r²SCAN's binding energies of gases were off from measurements by -0.1 to +0.1 eV for Sn, -1.2 to -0.3 eV for Ti, -1.1 to -0.3 eV for Cr, +0.3 to +0.4 eV for Fe and +0.2 to +0.9 eV for Co (at most 0.3%), and no other element was tested. A distance between such a line and another element's has that error too, and shifts between like compounds should be surer. On the molecules by which we chose the PAW files, r²SCAN's shifts differed on average from those of all-electron PySCF, whose whole core relaxes, by 0.04 eV for Hf (2%; 3 molecules; 0.25 eV in the final-state part alone), 0.04 eV for N (1%; 8 molecules; 0.02 eV in the final-state part alone), 0.05 eV for C (1%; 10 molecules; 0.03 eV in the final-state part alone) and 0.17 eV for Mo (3%; 4 molecules; 0.04 eV in the final-state part alone). In tests on Al, Cu or Ru, a line moved by 0.02 eV on average and 0.07 at most with the holes twice as far apart, at the same coverage (6 holes, in PBEsol); by 0.01 eV on average and 0.02 at most with a finer k-mesh (6 holes, in PBEsol); by 0.04 eV on average and 0.14 at most with a cutoff of 600 eV and exact projectors (6 holes, in r²SCAN). At the top of a tall species the holes' distance moved one by 0.11 eV. No thicker slab of a metal was tested. No shift of a surface species from a free molecule was checked against measurements, and such a one also has the error of the face's vacuum level. The lines are for this coverage, and include the field of the species in the other cells. In three PBEsol tests outside metals, a quarter of the coverage moved a line by 0.14 to 0.37 eV, or 14 to 27% of the species' change to the vacuum level. A line also depends on its structure: bonds 0.02 Å shorter moved one molecule's Hf 4f by 0.22 eV.", "doubts_on_the_structure": ["It counts as whole, but has 4 Hf–C bonds stretched by over 18%, and so has gone part of the way to a reaction."], "substrate": {"about": "Its own lines are of a hole in a supercell of 64 atoms of the bulk crystal, at the slab's calculated lattice. The scales' crystals have lattices of their own, so even a pure metal's line can differ a little from the one that sets its scale.", "binding_energy_eV": {"Mo 3d5/2": {"r²SCAN": 227.9, "RPBE": 227.9, "PBEsol": 227.9}}, "clean_face's_work_function_eV": {"r²SCAN": 4.63, "RPBE": 4.45, "PBEsol": 4.74}, "work_function_with_the_species_in_r²SCAN_eV": 3.32}, "lines": [{"line": "Hf 4f7/2", "atom": "Hf1", "which_is": "Hf in HfCp(NMe2)3, bonded to 3 N and C, and to 3 Mo of the surface", "atoms_like_it_with_itself": 1, "bond_lengths_ang": {"N": [2.04, 2.06, 2.24], "C": [2.88], "surface Mo": [3.03, 3.07, 3.23]}, "height_over_the_clean_face's_outermost_heavy_atom_ang": 2.6, "binding_energy_eV": {"r²SCAN": 15.09, "RPBE": 15.0, "PBEsol": 14.89}, "shifts": [{"from": "free HfCp(NMe2)3's Hf bonded to 3 N and 5 C", "eV": {"r²SCAN": -0.72, "RPBE": -0.79, "PBEsol": -0.54}, "initial-state_part_in_r²SCAN_eV": 1.57, "final-state_part_in_r²SCAN_eV": -2.29}], "in_r²SCAN": {"bader_charge_without_and_with_the_hole_e": [2.03, 1.66], "species'_gain_of_bader_electrons_with_the_hole": 1.16, "correction_for_the_hole's_images_already_included_eV": -0.01}}, {"line": "N 1s", "atom": "N2", "which_is": "N in HfCp(NMe2)3, bonded to 2 C and Hf, and to Mo of the surface", "atoms_like_it_with_itself": 1, "bond_lengths_ang": {"C": [1.47, 1.47], "Hf": [2.24], "surface Mo": [2.23]}, "height_over_the_clean_face's_outermost_heavy_atom_ang": 2.4, "binding_energy_eV": {"r²SCAN": 398.49, "RPBE": 398.51, "PBEsol": 398.65}, "shifts": [{"from": "free HfCp(NMe2)3's N bonded to 2 C and Hf (the mean of 3 such atoms, at 402.88 eV in r²SCAN, which lie from 402.71 to 402.98)", "eV": {"RPBE": 0.13, "PBEsol": 0.31}, "initial-state_part_in_r²SCAN_eV": 2.35, "final-state_part_in_r²SCAN_eV": -2.1}], "in_r²SCAN": {"bader_charge_without_and_with_the_hole_e": [-1.27, -1.21], "species'_gain_of_bader_electrons_with_the_hole": 0.64, "correction_for_the_hole's_images_already_included_eV": -0.01}}, {"line": "C 1s", "atom": "C3", "which_is": "C in HfCp(NMe2)3, bonded to H and 2 C, and to 2 Mo of the surface", "atoms_like_it_with_itself": 3, "bond_lengths_ang": {"H": [1.09], "C": [1.48, 1.51], "surface Mo": [2.3, 2.54]}, "height_over_the_clean_face's_outermost_heavy_atom_ang": 2.0, "binding_energy_eV": {"r²SCAN": 284.11, "RPBE": 284.16, "PBEsol": 284.28}, "shifts": [{"from": "free HfCp(NMe2)3's C bonded to H, 2 C and Hf", "eV": {"r²SCAN": -1.19, "RPBE": -1.22, "PBEsol": -0.96}, "initial-state_part_in_r²SCAN_eV": 1.47, "final-state_part_in_r²SCAN_eV": -2.66}], "in_r²SCAN": {"bader_charge_without_and_with_the_hole_e": [-0.28, -1.18], "species'_gain_of_bader_electrons_with_the_hole": 0.87, "range_of_the_like_atoms'_initial-state_shifts_from_this_one_eV": [0.0, 0.1], "correction_for_the_hole's_images_already_included_eV": 0.0}}, {"line": "C 1s", "atom": "C4", "which_is": "C in HfCp(NMe2)3, bonded to H and 2 C, and to Mo of the surface", "atoms_like_it_with_itself": 1, "bond_lengths_ang": {"H": [1.09], "C": [1.49, 1.51], "surface Mo": [2.29]}, "height_over_the_clean_face's_outermost_heavy_atom_ang": 2.1, "binding_energy_eV": {"r²SCAN": 284.12, "RPBE": 284.17, "PBEsol": 284.3}, "shifts": [{"from": "free HfCp(NMe2)3's C bonded to H, 2 C and Hf", "eV": {"r²SCAN": -1.15, "RPBE": -1.19, "PBEsol": -0.93}, "initial-state_part_in_r²SCAN_eV": 1.52, "final-state_part_in_r²SCAN_eV": -2.67}], "in_r²SCAN": {"bader_charge_without_and_with_the_hole_e": [-0.3, -1.17], "species'_gain_of_bader_electrons_with_the_hole": 0.86, "correction_for_the_hole's_images_already_included_eV": 0.0}}, {"line": "C 1s", "atom": "C5", "which_is": "C in HfCp(NMe2)3, bonded to H, 2 C and Hf, and to Mo of the surface", "atoms_like_it_with_itself": 1, "bond_lengths_ang": {"H": [1.09], "C": [1.48, 1.49], "Hf": [2.88], "surface Mo": [2.15]}, "height_over_the_clean_face's_outermost_heavy_atom_ang": 2.4, "binding_energy_eV": {"r²SCAN": 284.03, "RPBE": 284.05, "PBEsol": 284.17}, "shifts": [{"from": "free HfCp(NMe2)3's C bonded to H, 2 C and Hf", "eV": {"r²SCAN": -1.3, "RPBE": -1.37, "PBEsol": -1.11}, "initial-state_part_in_r²SCAN_eV": 1.29, "final-state_part_in_r²SCAN_eV": -2.59}], "in_r²SCAN": {"bader_charge_without_and_with_the_hole_e": [-0.33, -1.21], "species'_gain_of_bader_electrons_with_the_hole": 0.9, "correction_for_the_hole's_images_already_included_eV": 0.0}}, {"line": "N 1s", "atom": "N6", "which_is": "N in HfCp(NMe2)3, bonded to 2 C and Hf", "atoms_like_it_with_itself": 2, "bond_lengths_ang": {"C": [1.45, 1.45], "Hf": [2.06]}, "height_over_the_clean_face's_outermost_heavy_atom_ang": 3.8, "binding_energy_eV": {"r²SCAN": 397.9, "RPBE": 397.92, "PBEsol": 398.05}, "shifts": [{"from": "free HfCp(NMe2)3's N bonded to 2 C and Hf (the mean of 3 such atoms, at 402.88 eV in r²SCAN, which lie from 402.71 to 402.98)", "eV": {"r²SCAN": -0.34, "RPBE": -0.46, "PBEsol": -0.28}, "initial-state_part_in_r²SCAN_eV": 1.41, "final-state_part_in_r²SCAN_eV": -1.75}], "in_r²SCAN": {"bader_charge_without_and_with_the_hole_e": [-1.29, -1.19], "species'_gain_of_bader_electrons_with_the_hole": 0.74, "correction_for_the_hole's_images_already_included_eV": -0.07}}, {"line": "C 1s", "atom": "C7", "which_is": "C in HfCp(NMe2)3, bonded to 3 H and N", "atoms_like_it_with_itself": 6, "bond_lengths_ang": {"H": [1.09, 1.1, 1.1], "N": [1.45]}, "height_over_the_clean_face's_outermost_heavy_atom_ang": 5.1, "doubt": "With a hole in every cell the work function is under 2 eV, so the species probably draws too many electrons. In one such test, putting the holes twice as far apart cut those by 30%, and the line by 0.11 eV. The hole draws much of an electron from the slab, although it lies over 4 Å above the surface. That state may be weak in a spectrum, whose main line would then lie higher.", "binding_energy_eV": {"r²SCAN": 286.08, "RPBE": 286.09, "PBEsol": 286.04}, "shifts": [{"from": "free HfCp(NMe2)3's C bonded to 3 H and N", "eV": {"r²SCAN": -0.04, "RPBE": -0.13, "PBEsol": 0.05}, "initial-state_part_in_r²SCAN_eV": 1.35, "final-state_part_in_r²SCAN_eV": -1.39}], "in_r²SCAN": {"bader_charge_without_and_with_the_hole_e": [0.36, -0.76], "species'_gain_of_bader_electrons_with_the_hole": 0.72, "range_of_the_like_atoms'_initial-state_shifts_from_this_one_eV": [-0.23, 0.34], "correction_for_the_hole's_images_already_included_eV": -0.17}}, {"line": "Mo 3d5/2", "atom": "Mo8", "which_is": "surface Mo bonded to 10 Mo, and to 2 C and Hf of the species", "atoms_like_it_with_itself": 1, "bond_lengths_ang": {"Mo": "2.73 to 3.30", "species C": [2.15, 2.51], "species Hf": [3.23]}, "height_over_the_clean_face's_outermost_heavy_atom_ang": 0.3, "binding_energy_eV": {"r²SCAN": 228.05, "RPBE": 228.01, "PBEsol": 228.01}, "shifts": [{"from": "the substrate's own line", "eV": {"r²SCAN": 0.16, "RPBE": 0.11, "PBEsol": 0.11}, "initial-state_part_in_r²SCAN_eV": 0.29, "final-state_part_in_r²SCAN_eV": -0.13}], "in_r²SCAN": {"bader_charge_without_and_with_the_hole_e": [0.31, -0.16], "correction_for_the_hole's_images_already_included_eV": 0.0}}, {"line": "Mo 3d5/2", "atom": "Mo9", "which_is": "surface Mo bonded to 10 Mo, and to 2 C of the species", "atoms_like_it_with_itself": 2, "bond_lengths_ang": {"Mo": "2.63 to 3.18", "species C": [2.3, 2.31]}, "height_over_the_clean_face's_outermost_heavy_atom_ang": 0.0, "binding_energy_eV": {"r²SCAN": 227.6, "RPBE": 227.6, "PBEsol": 227.6}, "shifts": [{"from": "the substrate's own line", "eV": {"r²SCAN": -0.3, "RPBE": -0.29, "PBEsol": -0.3}, "initial-state_part_in_r²SCAN_eV": -0.26, "final-state_part_in_r²SCAN_eV": -0.04}], "in_r²SCAN": {"bader_charge_without_and_with_the_hole_e": [0.26, -0.21], "correction_for_the_hole's_images_already_included_eV": 0.0}}, {"line": "Mo 3d5/2", "atom": "Mo10", "which_is": "surface Mo bonded to 10 Mo, and to 2 C of the species", "atoms_like_it_with_itself": 1, "bond_lengths_ang": {"Mo": "2.64 to 3.25", "species C": [2.48, 2.54]}, "height_over_the_clean_face's_outermost_heavy_atom_ang": 0.2, "binding_energy_eV": {"r²SCAN": 227.99, "RPBE": 227.95, "PBEsol": 227.95}, "shifts": [{"from": "the substrate's own line", "eV": {"r²SCAN": 0.1, "RPBE": 0.05, "PBEsol": 0.06}, "final-state_part_in_r²SCAN_eV": -0.15}], "in_r²SCAN": {"bader_charge_without_and_with_the_hole_e": [0.22, -0.21], "correction_for_the_hole's_images_already_included_eV": 0.0}}, {"line": "Mo 3d5/2", "atom": "Mo11", "which_is": "surface Mo bonded to 10 Mo, and to Hf of the species", "atoms_like_it_with_itself": 2, "bond_lengths_ang": {"Mo": "2.63 to 3.19", "species Hf": [3.03]}, "height_over_the_clean_face's_outermost_heavy_atom_ang": 0.0, "binding_energy_eV": {"r²SCAN": 227.48, "RPBE": 227.49, "PBEsol": 227.5}, "shifts": [{"from": "the substrate's own line", "eV": {"r²SCAN": -0.42, "RPBE": -0.4, "PBEsol": -0.4}, "initial-state_part_in_r²SCAN_eV": -0.35, "final-state_part_in_r²SCAN_eV": -0.07}], "in_r²SCAN": {"bader_charge_without_and_with_the_hole_e": [-0.21, -0.66], "correction_for_the_hole's_images_already_included_eV": 0.0}}, {"line": "Mo 3d5/2", "atom": "Mo12", "which_is": "surface Mo bonded to 10 Mo, and to N of the species", "atoms_like_it_with_itself": 1, "bond_lengths_ang": {"Mo": "2.69 to 3.21", "species N": [2.23]}, "height_over_the_clean_face's_outermost_heavy_atom_ang": 0.2, "binding_energy_eV": {"r²SCAN": 227.79, "RPBE": 227.76, "PBEsol": 227.76}, "shifts": [{"from": "the substrate's own line", "eV": {"r²SCAN": -0.11, "RPBE": -0.14, "PBEsol": -0.13}, "initial-state_part_in_r²SCAN_eV": 0.01, "final-state_part_in_r²SCAN_eV": -0.12}], "in_r²SCAN": {"bader_charge_without_and_with_the_hole_e": [0.21], "correction_for_the_hole's_images_already_included_eV": 0.0}}], "agreement_of_the_functionals": {"shifts_whose_sign_they_agree_on": 10, "shifts_whose_sign_they_disagree_on": 0, "other_shifts_within_0.1_eV_of_zero_in_one_or_more": 2, "their_mean_span": "0.14 eV, or 28% of the shifts' mean size"}, "clean_face's_top_atoms'_binding_energies_in_r²SCAN_eV": ["Mo bonded to 10 Mo, 0.0 Å deep: 227.71", "Mo bonded to 14 Mo, 2.1 Å deep: 228.03"], "structure": {"about": "In Å, with z along the outward normal. The atoms with lines are numbered, and the rest of the species and the slab's nearest atoms follow.", "cell_ang": [[10.891, 0.0, 0.0], [-3.63, 10.268, 0.0], [0.0, 0.0, 23.0]], "atoms": ["Hf1 0.00 0.00 0.00", "N2 1.85 -1.26 -0.17", "C3 -4.64 2.36 -0.51", "C4 -2.38 3.15 -0.48", "C5 -2.32 1.70 -0.17", "N6 -1.15 -1.13 1.28", "C7 -1.63 -0.58 2.54", "Mo8 -1.88 1.37 -2.24", "Mo9 -4.62 1.36 -2.59", "Mo10 -5.43 3.88 -2.38", "Mo11 -1.00 -1.20 -2.59", "Mo12 1.69 -1.15 -2.39", "C -3.82 3.59 -0.52", "C -3.68 1.20 -0.49", "H -5.52 2.30 0.13", "H -4.10 4.42 0.13", "H -1.67 3.81 0.01", "H -1.87 1.41 0.79", "H -3.99 0.27 -0.01", "C 1.30 1.02 2.43", "N 0.75 1.50 1.17", "C 0.87 2.93 1.07", "H 2.37 1.26 2.51", "H 0.80 1.48 3.29", "H 1.20 -0.06 2.52", "H 0.50 3.28 0.10", "H 0.32 3.45 1.87", "H 1.93 3.25 1.14", "C 3.10 -0.68 0.32", "C 1.76 -2.61 0.38", "H 3.20 -0.80 1.41", "H 3.98 -1.21 -0.12", "H 3.16 0.38 0.08", "H 1.81 -2.60 1.48", "H 0.82 -3.10 0.09", "H 2.60 -3.24 0.03", "C -1.66 -2.47 1.11", "H -2.77 -2.49 1.11", "H -1.35 -2.90 0.15", "H -1.32 -3.13 1.92", "H -1.27 0.43 2.70", "H -1.32 -1.20 3.39", "H -2.73 -0.55 2.56", "Mo -2.80 3.97 -2.58", "Mo 4.48 -1.19 -2.59", "Mo -3.70 2.66 -4.68", "Mo -0.09 0.11 -4.69", "Mo -1.90 -2.48 -4.72", "Mo -5.54 0.07 -4.73", "Mo 2.66 -3.77 -2.59", "Mo -3.69 -1.20 -2.56", "Mo -0.09 -3.73 -2.60", "Mo 0.85 1.41 -2.59", "Mo -7.37 1.40 -2.59", "Mo -6.44 2.66 -4.70", "Mo -4.61 5.23 -4.70", "Mo 0.82 -2.47 -4.71", "Mo -0.06 3.93 -2.56", "Mo 2.64 0.10 -4.71", "Mo -8.23 3.93 -2.57", "Mo -6.41 6.52 -2.57", "Mo -2.81 0.10 -4.71", "Mo -0.99 2.68 -4.70", "Mo 3.53 -2.46 -4.67", "Mo -7.32 5.22 -4.67"]}, "run_times": ["the ground state of a slab in VASP, in PBEsol and then RPBE and then r²SCAN (102 atoms): 4,318 s on 16 vCPUs (AMD EPYC).", "a core hole of a slab in VASP, in PBEsol and then RPBE and then r²SCAN, 12 runs (102 atoms): 3,476 to 5,499 s each on 16 vCPUs (AMD EPYC, Intel Xeon)."]}